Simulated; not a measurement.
{"formula": "V2Pd8In", "space_group": "C2/m", "property": "orbital make-up of the electronic states", "method": {"name": "r²SCAN, with Löwdin's projections of the states", "program": "our DFT code", "known_error": "In our tests on 61 crystals, our DFT code and VASP agreed within 0.05 eV on a centre and 1 point on a share nine times in ten, but another choice of orbitals often changes a share by 10 to 60% of itself, and typically moves a centre by 0.1 eV, or by 0.3 for an early metal's d and 0.7 for a metal's p."}, "notes": ["Our DFT code projects the states on free atoms' orbitals, made orthogonal by Löwdin's method, and our own script averages over energy, so counts and shares are approximate.", "A shell's centre is the mean energy of the middle 80% of its filled states, over all its element's atoms, and its marks are the means around their 10% and 90% points. Its count includes its share of the bonds, so a formally empty shell has one too.", "Energies are from the Fermi level, and states are counted down to −12 eV, or −17 for V 3d, In 5s and In 5p. A shell may have gaps between its marks, so its centre is a mean and needn't be a level. Weight in a distant band can pull a mark far out, and the centre too.", "Densities of states are of both spins, and are converged to about 5%, except beside narrow peaks and in dips. Those at the Fermi level are averaged over about 0.1 eV, so beside a steep edge they take in its tail.", "The rest of the states lies in shells that aren't named, such as most elements' outer s, or in no orbital, as between the atoms. Most metals' empty p shells aren't projected on, so their neighbours' counts and shares take in part of that weight.", "These states are calculated without spin–orbit coupling, which would split In 5p.", "The remaining notes are on the crystal's structure and ground state.", "A non-collinear magnetic order, of which none was calculated, may be lower.", "r²SCAN can give a metal moments that are too large, or that the real one lacks, and can choose the wrong order."], "values": {"filled_shells": {"V 3d": {"electrons_per_atom": 3.7, "centre_eV": -1.85, "lower_mark_eV": -4.6, "upper_mark_eV": -0.2}, "Pd 4d": {"electrons_per_atom": 9.3, "centre_eV": -3.03, "lower_mark_eV": -4.8, "upper_mark_eV": -1.1}, "In 5s": {"electrons_per_atom": 1.1, "centre_eV": -6.28, "lower_mark_eV": -8.0, "upper_mark_eV": -1.5}, "In 5p": {"electrons_per_atom": 2.1, "centre_eV": -3.62, "lower_mark_eV": -5.7, "upper_mark_eV": -0.7}}, "states_at_the_fermi_level_per_eV_per_atom": 0.73, "mean_states_per_eV_per_atom_in_ranges_from_the_fermi_level": {"−1.5 to 0 eV": 1.03, "−0.3 to 0 eV": 0.84, "0 to 0.3 eV": 0.71, "0 to 1.5 eV": 0.64}, "shares_at_the_fermi_level_percent": {"V 3d": 43, "Pd 4d": 40, "In 5p": 4, "In 5s": 1, "the rest": 12}, "states_at_the_fermi_level_per_eV_per_atom_of_its_element": {"V 3d": 1.76, "Pd 4d": 0.4, "In 5s": 0.099, "In 5p": 0.3}}, "structure": {"cell": {"a": 14.089, "b": 3.947, "c": 6.202, "beta": 105.06}, "sites": [["V", "4i", 0.2749, 0, 0.3534], ["Pd", "4i", 0.0988, 0, 0.4645], ["Pd", "4i", 0.1826, 0, 0.9172], ["Pd", "4i", 0.3537, 0, 0.7965], ["Pd", "4i", 0.4535, 0, 0.2734], ["In", "2a", 0, 0, 0]], "relaxed_in": "r²SCAN", "starting_structure": "a calculated one from the Alexandria database"}, "ground_state": {"method": "r²SCAN", "program": "our DFT code", "energy_above_hull_meV_per_atom": 46, "magnetic_order": "antiferromagnetic"}, "notes_on_the_results": {"notes": ["Within 1.5 eV of the Fermi level the density of states, per eV and atom and averaged over about 0.1 eV, is highest (1.42) at the lower end of that range. Within 1.5 eV of the Fermi level it is lowest (0.56) at +0.60 eV."]}, "run_times": {"this_property": ["Our DFT code, r²SCAN single point with density of states (22 atoms, 180 k-points, 1,100-point k-mesh for the density of states, spin-polarised): 5.6 min on 16 vCPUs (AMD EPYC)."]}}